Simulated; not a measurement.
{"fragment": "NiCp", "formula": "NiC5H5", "abbreviations": {"Cp": "cyclopentadienyl, C5H5"}, "face": "NiAl(100)", "about": "Part of a network of reactions for the thermal atomic layer deposition of NiAl on itself. The slab was cut from the crystal at rev-vdW-DF2's lattice (a = 2.881 Å), and is 8.6 Å thick, with its lowest 57% of atoms held and Al outermost. In rev-vdW-DF2 its surface energy is 26% above that of the lowest face that was tried, (110), at chemical potentials midway between those of the film's equilibria with its two neighbouring solids. In rev-vdW-DF2's tests of this slab with Cl, CO and an adatom, a finer k-mesh than the energies' moved an energy of adsorption by up to 0.02 eV (1.4%), a wider cell (where the site was the same) by 0.007 eV (0.4%), and more held layers by 0.03 eV (1.9%), where the percentages are of those energies' mean size.", "method": "Plane-wave PAW DFT. rev-vdW-DF2 made the structures and vibrations, from starts that learned potentials proposed, and r²SCAN+rVV10, optB88-vdW and RPBE are single points on those structures. optB88-vdW is close kin to rev-vdW-DF2, so their agreement shows little, and RPBE has no dispersion, so it binds large fragments too weakly. A star marks what is adsorbed. Each fragment is alone in its cell on a clean face, where a film that grows is crowded and rough. Energies are electronic, with no zero-point energy unless they say so. The slab is Al48Ni36, with its lowest 48 atoms held, in a cell of 1.00 nm² by 25 Å, with a dipole correction. Its k-mesh is 2×2 shifted for structures and 3×3 shifted for energies, which are extrapolated from a Gaussian smearing of 0.2 eV. Each energy had a search for lower electronic states. rev-vdW-DF2's also tested for a magnet, and the other methods have spin only where it found one. Free molecules and solids were relaxed in rev-vdW-DF2 too, in cells and meshes of their own, and each method has one cutoff for them and the slab. Atoms count as bonded within 1.22 times the sum of their covalent radii plus 0.1 Å, and hollows of different stacking aren't told apart. Wavenumbers are with the slab held still, so by the reduced mass the stretch of a bond to one of its atoms is too low, by up to about half where that atom is much the lighter.", "search": "The learned potential PET-MAD relaxed 112 starts, which were made by docking it at random sites. It then tried 96 changes to the lowest. Another learned potential relaxed 144 more starts. DFT relaxed 3 of the proposed structures.", "known_errors": ["Against 9 binding energies of H, O and small molecules on Ru, Rh and Ir, derived from measurements, the mean absolute error was 0.33 eV (29% of the mean size) in rev-vdW-DF2, 0.49 (43%) in r²SCAN+rVV10, 0.33 (29%) in optB88-vdW and 0.29 (25%) in RPBE. In rev-vdW-DF2, all of them were too strong. RPBE's error is mostly that of NH₃ and two alkanes, which it binds too weakly or not at all. In rev-vdW-DF2, 7 differences between them of over 0.2 eV (0.61 on average) were 25% off, and 100% had the right sign. So rev-vdW-DF2 missed our pass mark (0.2 eV and 25%, with differences under 50% off and 85% right in sign). Trends between faces are barely tested. No measured case had a halogen, a precursor or a large ligand, or was on Mo or a compound.", "In all 26 whole reactions that were checked against tabulated enthalpies (of metal halides, carbonyls and RuO₄), all four methods put the way from the gaseous precursor to the film too far uphill, by a mean 1.6 to 1.9 eV a molecule (47% to 57% of the mean size). Their spread doesn't show this error, and how it's shared among the steps is unknown.", "A random 75 early fragments were searched again, about three times as hard and from another seed. In rev-vdW-DF2 that found a state over 0.1 eV lower (3% of a mean formation energy) in 6 of them, by at most 0.8 eV. The larger ones among them had had about 50 to 65 starts on PET-MAD, where later ones have 112."], "first_starts_that_became_something_else_on_PET-MAD": {"Ni* + (Cp)*": 1}, "formation_energy_eV": {"reaction": "Ni(solid) + 5 CH4(g) → Ni(Cp)* + 7.5 H2(g)", "rev-vdW-DF2": 3.52, "r²SCAN+rVV10": 4.1, "optB88-vdW": 3.52, "RPBE": 4.71, "range": "1.19 eV, 30% of their mean size (0.58 eV without RPBE)", "signs": "agree"}, "in_rev-vdW-DF2": {"bonded": "Ni to 4 Al and 1 Ni", "bonds_to_the_slab_Å": {"Ni1–Al(s)": [2.45, 2.45, 2.45, 2.46], "Ni1–Ni(s)": [2.75]}, "own_bonds_Å": {"Ni1–C2": 2.12, "Ni1–C4": 2.12, "C2–C4": 1.43, "Ni1–C6": 2.12, "C4–C6": 1.43, "Ni1–C8": 2.12, "C6–C8": 1.43, "Ni1–C10": 2.12, "C2–C10": 1.43, "C8–C10": 1.43}, "bader_charge_e": -1.4, "bader_charges_e": {"Ni1": -1.14, "C2": -0.11, "C4": -0.12, "C6": -0.11, "C8": -0.1, "C10": -0.1}, "work_function_eV": {"clean": 4.22, "with_it": 3.7}, "d_band_centre_of_the_bonded_atoms_when_clean_eV": -1.98, "largest_move_of_a_slab_atom_Å": 0.11, "wavenumbers_cm-1": "31 53 58 133 150 151 292 294 358 569 577 801 804 807 816 817 880 882 986 987 1035 1043 1099 1240 1321 1328 1398 1398 3123 3125 3135 3136 3145", "poses_and_their_eV_above_it_on_the_structures_mesh": [["Ni to 4 Al and 1 Ni", 0.0], ["Ni to 4 Al and 1 Ni; C to 1 Al (×4)", 0.2]], "structure_Å": "Ni1 0.00 0.00 1.35; C2 -0.66 1.05 3.07; H3 -1.19 2.00 3.10; C4 -1.28 -0.25 3.02; H5 -2.34 -0.45 3.04; C6 -0.23 -1.23 3.06; H7 -0.37 -2.31 3.08; C8 1.02 -0.54 3.13; H9 2.00 -1.01 3.18; C10 0.75 0.86 3.14; H11 1.50 1.66 3.19; Ni(s) 0.00 0.00 -1.39; Al(s) -1.99 -0.40 -0.03; Al(s) 0.40 -1.99 -0.02; Al(s) -0.39 1.99 -0.02; Al(s) 1.99 0.40 -0.02"}, "run_times": ["a search for a fragment's poses with the learned potential PET-MAD (95 atoms): 946 s on 16 vCPUs (Intel Xeon).", "relaxations with a learned potential, and not DFT (95 atoms): 26 s on one shared H100.", "rev-vdW-DF2 relaxation of a slab, 4 runs (84 to 95 atoms): 53 to 351 s each on 16 vCPUs (AMD EPYC, Intel Xeon).", "rev-vdW-DF2 single point on a slab, with a search for lower electronic states, 3 runs (84 to 95 atoms): 25 to 516 s each on 16 vCPUs (AMD EPYC, Intel Xeon).", "r²SCAN+rVV10 single point on a slab, with a search for lower electronic states, 2 runs (84 to 95 atoms): 95 to 214 s each on 16 vCPUs (AMD EPYC, Intel Xeon).", "optB88-vdW single point on a slab, with a search for lower electronic states, 2 runs (84 to 95 atoms): 37 to 46 s each on 16 vCPUs (AMD EPYC).", "RPBE single point on a slab, with a search for lower electronic states, 2 runs (84 to 95 atoms): 34 to 58 s each on 16 vCPUs (AMD EPYC, Intel Xeon).", "rev-vdW-DF2 force constants of an adsorbate by finite differences in the DFT code, 2 runs (95 atoms): 596 to 1,399 s each on 16 vCPUs (AMD EPYC, Intel Xeon)."]}